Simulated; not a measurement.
{"formula": "ScZrPt6", "space_group": "P4/mmm", "property": "electric field gradients and quadrupole couplings", "method": {"name": "r²SCAN", "program": "dft", "known_error": "These runs use's own PAW data, which differ from the ground state's."}, "notes": ["The gradients are for atoms at rest. Vzz is the tensor's principal value of largest size. A coupling is the size of eQVzz/h, for the isotope's tabulated quadrupole moment Q (Stone, IAEA, INDC(NDS)-0833, 2021). A site's number counts its element's sites in the structure's order.", "Spin–orbit coupling is left out, which can move the gradients at and beside Pt. In our tests it moved some heavy elements' by next to nothing, and Bi's in Bi₂Se₃ by over half."], "caution": "Some of these results are doubtful; see the notes after them.", "values": {"sites": {"Sc": {"Vzz_1e21_V_per_m2": 0.17, "asymmetry": 0.0, "isotope": "45Sc", "quadrupole_coupling_size_MHz": 0.882, "highest_NQR_line_MHz": 0.189}, "Zr": {"Vzz_1e21_V_per_m2": -0.31, "asymmetry": 0.0, "isotope": "91Zr", "quadrupole_coupling_size_MHz": 1.33, "highest_NQR_line_MHz": 0.398}, "Pt1": {"Vzz_1e21_V_per_m2": -7.0, "asymmetry": 0.0, "Vzz_axis": "along c"}, "Pt2": {"Vzz_1e21_V_per_m2": -7.95, "asymmetry": 0.0, "Vzz_axis": "along c"}, "Pt3": {"Vzz_1e21_V_per_m2": -7.85, "asymmetry": 0.0, "Vzz_axis": "at right angles to c"}}}, "structure": {"cell": {"a": 4.002, "c": 7.992}, "sites": [["Sc", "1a", 0, 0, 0], ["Zr", "1b", 0, 0, 0.5], ["Pt", "1c", 0.5, 0.5, 0], ["Pt", "1d", 0.5, 0.5, 0.5], ["Pt", "4i", 0, 0.5, 0.2497]], "relaxed_in": "r²SCAN", "starting_structure": "a calculated one from the Alexandria database"}, "ground_state": {"method": "r²SCAN", "program": "dft", "energy_above_hull_meV_per_atom": 0, "magnetic_order": "none"}, "notes_on_the_results": {"notes": ["By Löwdin's projections in the DFT code, Pt1's d orbitals hold 9.01 electrons, and dxy + dx²−y² − (dxz + dyz)/2 − dz² is +0.06, with z along the axis of Vzz; Pt2's d orbitals hold 8.97 electrons, and dxy + dx²−y² − (dxz + dyz)/2 − dz² is +0.01, with z along the axis of Vzz; Pt3's d orbitals hold 8.99 electrons, and dxy + dx²−y² − (dxz + dyz)/2 − dz² is +0.03, with z along the axis of Vzz. These counts move charge from anions to cations, so they compare only between sites with like neighbours, and to about 0.03 electron. A positive imbalance makes Vzz more positive, but uneven p orbitals, which aren't counted, often outweigh it.", "The gradient at Pt1, Pt2 and Pt3 is what is left of large parts that cancel.", "At Sc and Zr, a coarser mesh of k-points may change the gradient by up to a quarter, or by 0.04 × 10²¹ V/m² where it is small.", "We haven't compared a gradient at Pt1, Pt2 and Pt3 with measurement, so the known error doesn't cover it."]}, "run_times": {"this_property": ["r²SCAN single point with electric field gradients (8 atoms, 3,150 k-points): 1.9 min on 4 vCPUs (Intel Xeon).", "r²SCAN single point with electric field gradients on a coarser k-mesh as a check (8 atoms, 1,440 k-points): 88 s on 4 vCPUs (Intel Xeon).", "r²SCAN single point (8 atoms, 648 k-points): 20 s on 4 vCPUs (AMD EPYC).", "Together these used 15 vCPU-minutes."]}}